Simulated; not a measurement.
{"formula": "Ti4GeC2", "space_group": "Cmcm", "property": "orbital make-up of the electronic states", "method": {"name": "r²SCAN, with Löwdin's projections of the states", "program": "our DFT code", "known_error": "In our tests on 61 crystals, our DFT code and VASP agreed within 0.05 eV on a centre and 1 point on a share nine times in ten, but another choice of orbitals often changes a share by 10 to 60% of itself, and typically moves a centre by 0.1 eV, or by 0.3 for an early metal's d and 0.7 for a metal's p."}, "notes": ["Our DFT code projects the states on free atoms' orbitals, made orthogonal by Löwdin's method, and our own script averages over energy, so counts and shares are approximate.", "A shell's centre is the mean energy of the middle 80% of its filled states, over all its element's atoms, and its marks are the means around their 10% and 90% points. Its count includes its share of the bonds, so a formally empty shell has one too.", "Energies are from the Fermi level, and states are counted down to −17 eV. A shell may have gaps between its marks, so its centre is a mean and needn't be a level. Weight in a distant band can pull a mark far out, and the centre too.", "Densities of states are of both spins, and are converged to about 5%, except beside narrow peaks and in dips. Those at the Fermi level are averaged over about 0.1 eV, so beside a steep edge they take in its tail.", "The rest of the states lies in shells that aren't named, such as most elements' outer s, or in no orbital, as between the atoms. Most metals' empty p shells aren't projected on, so their neighbours' counts and shares take in part of that weight."], "structure": {"cell": {"a": 3.161, "b": 10.448, "c": 10.94}, "sites": [["Ti", "4a", 0, 0, 0], ["Ti", "4c", 0, 0.4173, 0.25], ["Ti", "8f", 0, 0.2605, 0.6051], ["Ge", "4c", 0, 0.1094, 0.25], ["C", "8f", 0, 0.3653, 0.0603]], "relaxed_in": "r²SCAN", "starting_structure": "a calculated one from the Alexandria database"}, "values": {"filled_shells": {"Ti 3d": {"electrons_per_atom": 2.8, "centre_eV": -2.31, "lower_mark_eV": null, "upper_mark_eV": -0.4}, "Ge 4s": {"electrons_per_atom": 1.4, "centre_eV": -9.18, "lower_mark_eV": -10.1, "upper_mark_eV": -6.4}, "Ge 4p": {"electrons_per_atom": 3.2, "centre_eV": -3.04, "lower_mark_eV": -5.2, "upper_mark_eV": -1.7}, "C 2p": {"electrons_per_atom": 3.4, "centre_eV": -3.31, "lower_mark_eV": -4.8, "upper_mark_eV": -2.1}}, "states_at_the_fermi_level_per_eV_per_atom": 0.44, "mean_states_per_eV_per_atom_in_ranges_from_the_fermi_level": {"−1.5 to 0 eV": 0.45, "−0.3 to 0 eV": 0.5, "0 to 0.3 eV": 0.44, "0 to 1.5 eV": 0.54}, "shares_at_the_fermi_level_percent": {"Ti 3d": 87, "C 2p": 4, "Ge 4p": 4, "the rest": 4}, "states_at_the_fermi_level_per_eV_per_atom_of_its_element": {"Ti 3d": 0.68, "Ge 4s": 0.006, "Ge 4p": 0.14, "C 2p": 0.068}}, "ground_state": {"method": "r²SCAN", "program": "our DFT code", "energy_above_hull_meV_per_atom": 32, "magnetic_order": "none"}, "notes_on_the_results": {"notes": ["Part of Ti 3d lies far down, among the s bands, which pull its lower mark down to −6.5 eV, so that isn't given as a value.", "Within 1.5 eV of the Fermi level the density of states, per eV and atom and averaged over about 0.1 eV, is highest (0.81) at the upper end of that range. Within 1.5 eV of the Fermi level it is lowest (0.10) at the lower end of that range."]}, "run_times": {"this_property": ["Our DFT code, r²SCAN single point with density of states (14 atoms, 576 k-points, 2,904-point k-mesh for the density of states): 51 s on 16 vCPUs (AMD EPYC)."]}}